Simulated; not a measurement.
{"formula": "C13H13N", "space_group": "P2_1", "property": "refractive index and optical absorption", "method": {"name": "r²SCAN+rVV10 by independent particles, moved to HSE06's gap, without excitons, local fields, phonons or spin–orbit coupling", "program": "dft", "known_error": "In our tests on three crystals of molecules or rare-gas atoms the refractive index was 6 to 9% too high, partly because their relaxed cells are denser than the measured ones."}, "notes": ["Local fields, which are strong in a molecule or a molecular ion, would lower the index most along its bonds, and can halve the birefringence.", "The onsets rest on HSE06's gap, which is too narrow in such crystals, and leave out excitons, which lower a real edge and so take back much of that error, or reverse it. In our two tests, that gap lay 0.3 and 0.4 eV above the measured edge of absorption.", "Coordinates of k are in the reciprocal axes of the conventional cell.", "The remaining notes are on the crystal's structure and ground state.", "In a crystal of molecules, the gap in r²SCAN+rVV10 was typically 35 to 45% narrower than by G₀W₀ in our tests."], "structure": {"cell": {"a": 8.231, "b": 6.277, "c": 8.955, "beta": 100.76}, "sites": [["C", "2a", 0.0121, 0, 0.3917], ["C", "2a", 0.0377, 0.7738, 0.813], ["C", "2a", 0.0679, 0.3258, 0.7159], ["C", "2a", 0.0935, 0.164, 0.3041], ["C", "2a", 0.1493, 0.621, 0.9126], ["C", "2a", 0.1691, 0.4088, 0.8618], ["C", "2a", 0.2816, 0.2798, 0.9522], ["C", "2a", 0.3378, 0.5681, 0.1346], ["C", "2a", 0.3711, 0.3563, 0.0913], ["C", "2a", 0.421, 0.646, 0.2766], ["C", "2a", 0.4321, 0.812, 0.6744], ["C", "2a", 0.4663, 0.0205, 0.63], ["C", "2a", 0.488, 0.2313, 0.189], ["H", "2a", 0.0156, 0.3834, 0.1147], ["H", "2a", 0.0303, 0.7249, 0.2545], ["H", "2a", 0.0809, 0.5781, 0.554], ["H", "2a", 0.1023, 0.9289, 0.4833], ["H", "2a", 0.1165, 0.8709, 0.7535], ["H", "2a", 0.1454, 0.2219, 0.6605], ["H", "2a", 0.1625, 0.283, 0.38], ["H", "2a", 0.182, 0.0832, 0.2461], ["H", "2a", 0.3017, 0.1169, 0.9187], ["H", "2a", 0.3437, 0.7143, 0.5992], ["H", "2a", 0.3938, 0.807, 0.3087], ["H", "2a", 0.4034, 0.0822, 0.5213], ["H", "2a", 0.4883, 0.5704, 0.8456], ["N", "2a", 0.229, 0.6967, 0.0437]], "relaxed_in": "r²SCAN+rVV10", "starting_structure": "a measured one from the Crystallography Open Database"}, "values": {"refractive_index_at_long_wavelengths": 1.84, "electronic_permittivity": 3.4, "refractive_index_at_589_nm": 1.91, "refractive_index_at_589_nm_by_polarisation": {"at 30° from a": 1.62, "along b": 1.9, "at 41° from c": 2.17}, "birefringence_at_long_wavelengths": 0.462, "birefringence_at_589_nm": 0.547, "abbe_number": 16, "onset_of_direct_absorption_at_1_per_μm_eV": 4.11, "onset_above_band_gap_eV": 0.06, "onset_of_direct_absorption_at_10_per_μm_eV": 4.11, "direct_absorption_at_589_nm_per_μm": 0, "efficiency_of_an_ideal_solar_cell_0.5_μm_thick_by_direct_absorption_percent": 0.0}, "ground_state": {"method": "r²SCAN+rVV10", "program": "dft", "energy_above_hull_meV_per_atom": 121, "magnetic_order": "none"}, "notes_on_the_results": {"notes": ["Every transition is moved up by 0.72 eV, which makes the least direct gap 4.11 eV, as in HSE06. The band gap in HSE06 is 4.05 eV, and without phonons nothing is absorbed between the two.", "The transition across r²SCAN+rVV10's least direct gap, at a point near k = (0.5, 0.4, −0.17), is weak: its Kane energy 2|p|²/m is 0.69 eV, as a mean over polarisations. That is summed over the 2 transitions within about 0.03 eV of the lowest. The first transition at that point whose mean Kane energy is 1 eV or more lies 0.54 eV higher. But absorption is strong just above that gap, so the transition across the least direct gap doesn't describe the edge.", "Up to 11 eV, the mean ε₂, smoothed by 0.1 eV, has peaks of 7.8 at 4.7 eV, 4.8 at 5.3 eV, 1.7 at 7.6 eV and 1.2 at 8.6 eV.", "The remaining notes are on the crystal's structure and ground state.", "Its volume ends 9% smaller than in the measured structure from which it began. The calculation leaves out thermal and zero-point expansion."]}, "run_times": {"this_property": ["HSE06 single point with band energies (54 atoms, 12 k-points, bands at 8 k-points): 37 s on 16 vCPUs (AMD EPYC).", "r²SCAN+rVV10 single point with independent-particle optics (54 atoms, 48 k-points, 24-point k-mesh for the optics, 189 bands, k·p interpolation between the k-points): 39 s on 16 vCPUs (AMD EPYC).", "r²SCAN+rVV10 single point with independent-particle optics (54 atoms, 48 k-points, 1 k-point for the optics, 73 empty bands): 31 s on 16 vCPUs (AMD EPYC).", "Together these used 29 vCPU-minutes."]}}